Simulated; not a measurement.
{"material": "amorphous Hf₀.₈Al₀.₂O₁.₉ on Si", "family": "amorphous oxides melted in DFT on cubic channels", "design": {"channel": "Si", "host": "Hf", "guest": "Al", "share": 0.2, "nitrogen": 0}, "what": "one periodic stack of amorphous Hf₀.₈Al₀.₂O₁.₉ and Si(001), with two interfaces", "formula": "Al8Hf32O92Si88", "method": "A stack is periodic, with two abrupt interfaces on Si(001), and has no native oxide, interlayer, hydrogen or fixed charge. The insulator has just enough extra anions to take the electrons of the faces' cut bonds. The insulator was first melted and quenched between the faces by the learned potential PET-MAD. It was melted again by Langevin dynamics in r²SCAN (420 eV, Γ point, steps of 3 fs, every mass set to 25 u), for 3.6 ps at 4500 K, and cooled over 8.1 ps. The channel was held as the potential had left it, and its outer three planes were freed below 1100 K. Then r²SCAN relaxed it for up to about eight steps at one k-point, with the channel's inner planes held, and lined up the two sides by the potentials at their atoms. The insulator's edges are medians over 6 cells of the glass alone, which PET-MAD quenched and r²SCAN relaxed. They are from PBE0 with 1/ε∞ of exact exchange, in one snapshot of PET-MAD's zero-point and 300 K vibrations. The channel's edges are HSE06's at r²SCAN's lattice, with the valence edge raised as spin–orbit coupling raises r²SCAN's. The code is our DFT code, but for the channel's lattice and spin–orbit shift and the glass's ε∞, which are VASP's.", "check_against_measurements": {"summary": "This method failed its check, on eight pairs whose measured values were already known, all by internal photoemission in one group. The insulator's conduction edge over the channel's valence edge was 0.46 eV off about its mean miss (root mean square), where 0.35 was asked. The same stacks gave about 0.6 without the DFT melt, and one value for every pair would give 0.22. The edge lay 0.4 eV too low on silicon, on average, with ZrO₂'s 0.9 eV too low, and 0.4 eV too high on Ge and GaAs. Barriers for holes weren't scored. The channel's gap, which the barrier for electrons subtracts, is unchecked, as are the density, the permittivity and the bonds.", "properties": {}}, "caveats": ["The channel's faces keep much of the shape that the potential gave them. In trials, about three quarters of silicon's bonds to the insulator outlasted the DFT melt, and a third of Ge's and GaAs's. A silica-rich glass may melt only in part, as half or more of a silica layer's bonds outlasted it too.", "A stack has a gap if r²SCAN gives it over 0.3 eV at its one k-point. The others are averaged in, and the mean is unsound if they are the majority.", "By our own rule, a cell is partly crystallised if its cations' strongest Bragg peak is over half a perfect crystal's. Glassy ones have 0.15 to 0.4 of it, and some lie between.", "The hybrid's gaps of these glasses can miss those of real films by about 2 eV either way. Silica's is 9.9 eV against a measured 8.9 (Afanas'ev and Stesmans, 2000)."], "against_photoemission": "This very pair wasn't compared. In the check's HfO₂ on Si, the insulator's conduction edge over the channel's valence edge is 0.22 eV below the median of 3 series of measurements (whose values span 0.1 eV), and the barrier for holes is 0.84 eV above the median of 6 series of measurements (whose values span 0.6 eV). In the check's Hf₀.₉Si₀.₁O₂ on Si, without the DFT melt, the insulator's conduction edge over the channel's valence edge is 0.25 eV below one group's measured value, and the barrier for holes is 0.63 eV above one group's measured value. This design may miss by another amount.", "this_stack": {"electron_barrier_ev": 1.336, "hole_barrier_ev": 3.937, "r2scan_gap_at_one_k_point_ev": 1.282}, "mean_of_all_stacks": {"electron_barrier_ev": 1.958, "hole_barrier_ev": 3.315, "percent_with_a_gap": 50.0}, "partly_crystallised": false, "strongest_bragg_peak_of_the_cations": 0.233, "mean_atom_of_the_channel_faces": {"bonds_to_insulator_anions": 2.062, "bonds_to_insulator_cations": 0.0, "bonds_along_the_face": 0.0, "share_with_under_four_bonds": 0.0}, "largest_force_left_ev_angstrom": 0.036, "without_the_dft_melt": {"electron_barrier_ev": 1.481, "hole_barrier_ev": 3.792}, "share_of_face_bonds_that_outlasted_the_dft_melt": 0.82, "share_of_insulator_bonds_that_outlasted_it": 0.13, "oxygen_oxygen_bonds": 0, "structure_from_learned_potential": {"lattice_angstrom": [[10.88, 0.0, 0.0], [0.0, 10.88, 0.0], [0.0, 0.0, 31.069]], "sites_fractional": [["Si", 0.013, 0.0071, 0.4407], ["Si", 0.2203, 0.2315, 0.4403], ["Si", 0.9916, 0.4662, 0.4472], ["Si", 0.2805, 0.7787, 0.4357], ["Si", 0.4827, 0.9905, 0.4399], ["Si", 0.7779, 0.2638, 0.4412], ["Si", 0.5236, 0.5293, 0.4383], ["Si", 0.7425, 0.7229, 0.4396], ["Si", 0.122, 0.3724, 0.395], ["Si", 0.372, 0.1288, 0.3966], ["Si", 0.126, 0.8748, 0.3948], ["Si", 0.3812, 0.6297, 0.3933], ["Si", 0.6293, 0.3743, 0.3982], ["Si", 0.8784, 0.1232, 0.3957], ["Si", 0.6322, 0.877, 0.3984], ["Si", 0.8853, 0.6139, 0.3984], ["Si", 0.0001, 0.2489, 0.3502], ["Si", 0.2494, 0.0033, 0.3508], ["Si", 0.9996, 0.7467, 0.3523], ["Si", 0.251, 0.5005, 0.3519], ["Si", 0.5007, 0.253, 0.3528], ["Si", 0.7513, 0.9998, 0.3519], ["Si", 0.506, 0.756, 0.3506], ["Si", 0.7532, 0.4981, 0.3521], ["Si", 0.125, 0.125, 0.3064], ["Si", 0.375, 0.375, 0.3064], ["Si", 0.125, 0.625, 0.3064], ["Si", 0.375, 0.875, 0.3064], ["Si", 0.625, 0.125, 0.3064], ["Si", 0.875, 0.375, 0.3064], ["Si", 0.625, 0.625, 0.3064], ["Si", 0.875, 0.875, 0.3064], ["Si", 0.0, 0.0, 0.2626], ["Si", 0.25, 0.25, 0.2626], ["Si", 0.0, 0.5, 0.2626], ["Si", 0.25, 0.75, 0.2626], ["Si", 0.5, 0.0, 0.2626], ["Si", 0.75, 0.25, 0.2626], ["Si", 0.5, 0.5, 0.2626], ["Si", 0.75, 0.75, 0.2626], ["Si", 0.125, 0.375, 0.2189], ["Si", 0.375, 0.125, 0.2189], ["Si", 0.125, 0.875, 0.2189], ["Si", 0.375, 0.625, 0.2189], ["Si", 0.625, 0.375, 0.2189], ["Si", 0.875, 0.125, 0.2189], ["Si", 0.625, 0.875, 0.2189], ["Si", 0.875, 0.625, 0.2189], ["Si", 0.0, 0.25, 0.1751], ["Si", 0.25, 0.0, 0.1751], ["Si", 0.0, 0.75, 0.1751], ["Si", 0.25, 0.5, 0.1751], ["Si", 0.5, 0.25, 0.1751], ["Si", 0.75, 0.0, 0.1751], ["Si", 0.5, 0.75, 0.1751], ["Si", 0.75, 0.5, 0.1751], ["Si", 0.125, 0.125, 0.1313], ["Si", 0.375, 0.375, 0.1313], ["Si", 0.125, 0.625, 0.1313], ["Si", 0.375, 0.875, 0.1313], ["Si", 0.625, 0.125, 0.1313], ["Si", 0.875, 0.375, 0.1313], ["Si", 0.625, 0.625, 0.1313], ["Si", 0.875, 0.875, 0.1313], ["Si", 0.0054, 0.9969, 0.0862], ["Si", 0.2497, 0.2458, 0.0877], ["Si", 0.9964, 0.5033, 0.0869], ["Si", 0.2497, 0.7488, 0.0865], ["Si", 0.5023, 0.0002, 0.0873], ["Si", 0.7544, 0.2429, 0.0879], ["Si", 0.4986, 0.5061, 0.0888], ["Si", 0.7505, 0.7454, 0.0865], ["Si", 0.1221, 0.3729, 0.0461], ["Si", 0.3717, 0.1183, 0.0432], ["Si", 0.125, 0.8673, 0.0404], ["Si", 0.3794, 0.6303, 0.0421], ["Si", 0.6254, 0.3756, 0.0502], ["Si", 0.8798, 0.1183, 0.0419], ["Si", 0.6276, 0.8742, 0.0439], ["Si", 0.87, 0.6207, 0.0396], ["Si", 0.9806, 0.2713, 0.0008], ["Si", 0.2687, 0.9761, 0.997], ["Si", 0.9856, 0.7541, 0.9948], ["Si", 0.2695, 0.4761, 0.0059], ["Si", 0.4836, 0.2715, 0.0084], ["Si", 0.7789, 0.9656, 1.0], ["Si", 0.4858, 0.7775, 0.9978], ["Si", 0.7571, 0.468, 0.9999], ["O", 0.7892, 0.2704, 0.9036], ["O", 0.2764, 0.562, 0.5459], ["O", 0.5814, 0.2083, 0.8678], ["O", 0.2137, 0.8372, 0.6062], ["Hf", 0.4704, 0.4724, 0.5442], ["O", 0.7182, 0.2332, 0.6802], ["Al", 0.0834, 0.7953, 0.8337], ["O", 0.5716, 0.6208, 0.5576], ["O", 0.4102, 0.8337, 0.5585], ["O", 0.5579, 0.7265, 0.9563], ["Hf", 0.8659, 0.6224, 0.6545], ["O", 0.0439, 0.2034, 0.5457], ["O", 0.7393, 0.1552, 0.5791], ["O", 0.453, 0.4864, 0.481], ["O", 0.9167, 0.287, 0.746], ["O", 0.3131, 0.573, 0.7943], ["O", 0.3846, 0.88, 0.4496], ["O", 0.6414, 0.3055, 0.773], ["O", 0.1997, 0.8129, 0.7919], ["Al", 0.1051, 0.0778, 0.5158], ["O", 0.7089, 0.5393, 0.6414], ["O", 0.4691, 0.4987, 0.9172], ["O", 0.1231, 0.113, 0.4575], ["O", 0.8531, 0.7317, 0.5948], ["O", 0.2065, 0.036, 0.9543], ["O", 0.4785, 0.9986, 0.8935], ["O", 0.6591, 0.4532, 0.8664], ["O", 0.8713, 0.3717, 0.9892], ["Hf", 0.5844, 0.3467, 0.9168], ["O", 0.3946, 0.8587, 0.7349], ["Hf", 0.8726, 0.8343, 0.5369], ["O", 0.5047, 0.6604, 0.7261], ["Al", 0.4216, 0.1434, 0.8805], ["O", 0.0742, 0.6531, 0.862], ["O", 0.0352, 0.2358, 0.871], ["Hf", 0.499, 0.8568, 0.6791], ["O", 0.5808, 0.3305, 0.5387], ["O", 0.7017, 0.8897, 0.5472], ["O", 0.5067, 0.4216, 0.7049], ["O", 0.2132, 0.4764, 0.881], ["O", 0.0171, 0.5668, 0.7864], ["Hf", 0.3325, 0.9911, 0.5907], ["O", 0.5931, 0.9305, 0.6298], ["O", 0.8216, 0.1436, 0.8245], ["O", 0.0645, 0.0762, 0.693], ["O", 0.7226, 0.9524, 0.8591], ["O", 0.2446, 0.1388, 0.6179], ["Hf", 0.2384, 0.7427, 0.543], ["O", 0.4846, 0.2146, 0.6536], ["Hf", 0.5733, 0.2582, 0.7151], ["Hf", 0.5773, 0.7882, 0.5779], ["Hf", 0.1756, 0.4004, 0.537], ["O", 0.5168, 0.06, 0.4841], ["O", 0.2324, 0.2948, 0.4867], ["Al", 0.3253, 0.4274, 0.9179], ["O", 0.2368, 0.3088, 0.6798], ["O", 0.7412, 0.1894, 0.4842], ["Hf", 0.5487, 0.897, 0.8483], ["O", 0.9657, 0.4803, 0.9008], ["Hf", 0.2239, 0.0032, 0.8089], ["O", 0.6851, 0.486, 0.954], ["Hf", 0.3393, 0.304, 0.6198], ["Hf", 0.6088, 0.1597, 0.5274], ["Hf", 0.2327, 0.117, 0.6847], ["Hf", 0.8821, 0.5914, 0.8484], ["Hf", 0.7102, 0.3058, 0.8301], ["O", 0.7191, 0.0251, 0.9573], ["O", 0.7654, 0.5886, 0.7953], ["Al", 0.8138, 0.9091, 0.6904], ["O", 0.2231, 0.7372, 0.481], ["Hf", 0.5398, 0.545, 0.661], ["O", 0.9223, 0.801, 0.672], ["Hf", 0.0359, 0.8053, 0.6143], ["Hf", 0.6296, 0.1104, 0.6298], ["Hf", 0.6094, 0.6261, 0.9059], ["Hf", 0.773, 0.0806, 0.9011], ["Hf", 0.3164, 0.6908, 0.7477], ["O", 0.5707, 0.2373, 0.9679], ["O", 0.1714, 0.4072, 0.6064], ["O", 0.8209, 0.7619, 0.4819], ["O", 0.6776, 0.8269, 0.7031], ["O", 0.0576, 0.4815, 0.4941], ["O", 0.8459, 0.0, 0.7376], ["O", 0.9828, 0.9752, 0.4933], ["O", 0.3406, 0.3267, 0.5565], ["O", 0.7792, 0.6741, 0.8884], ["O", 0.5246, 0.7256, 0.8614], ["O", 0.0484, 0.0588, 0.7981], ["Al", 0.4281, 0.0074, 0.753], ["O", 0.2684, 0.1186, 0.8586], ["O", 0.7946, 0.6127, 0.7175], ["O", 0.0467, 0.6862, 0.9537], ["O", 0.9537, 0.2397, 0.6402], ["O", 0.631, 0.6283, 0.4529], ["O", 0.6728, 0.8537, 0.79], ["O", 0.9621, 0.9635, 0.5841], ["O", 0.8074, 0.035, 0.6542], ["O", 0.9397, 0.0272, 0.9073], ["O", 0.9697, 0.4814, 0.6924], ["O", 0.0539, 0.756, 0.5504], ["Hf", 0.1373, 0.4804, 0.6654], ["O", 0.4245, 0.9819, 0.8084], ["Hf", 0.8988, 0.1646, 0.6951], ["O", 0.5421, 0.0704, 0.7229], ["Hf", 0.9227, 0.1422, 0.5897], ["O", 0.2192, 0.5041, 0.9561], ["O", 0.3921, 0.282, 0.9086], ["O", 0.356, 0.974, 0.661], ["O", 0.8787, 0.3949, 0.8206], ["O", 0.1435, 0.3365, 0.7959], ["Hf", 0.112, 0.0783, 0.9017], ["Al", 0.9459, 0.3215, 0.9091], ["Al", 0.0988, 0.5718, 0.9164], ["O", 0.4925, 0.7183, 0.639], ["O", 0.139, 0.9226, 0.8637], ["O", 0.8788, 0.3685, 0.455], ["O", 0.3765, 0.8757, 0.985], ["O", 0.2244, 0.9984, 0.5392], ["O", 0.0496, 0.6221, 0.633], ["O", 0.4963, 0.0929, 0.5789], ["Hf", 0.1686, 0.4994, 0.8191], ["O", 0.9282, 0.8091, 0.8188], ["O", 0.3753, 0.3722, 0.9918], ["Hf", 0.8313, 0.9571, 0.8017], ["O", 0.4437, 0.4618, 0.6161], ["Hf", 0.8887, 0.4804, 0.7538], ["O", 0.0287, 0.2429, 0.9515], ["Hf", 0.6685, 0.7011, 0.7538], ["Hf", 0.9967, 0.2332, 0.8062], ["O", 0.8812, 0.8615, 0.9853], ["O", 0.2857, 0.0845, 0.7491], ["O", 0.2377, 0.5989, 0.7011]]}, "structure_after_r2scan_melt": {"lattice_angstrom": [[10.88, 0.0, 0.0], [0.0, 10.88, 0.0], [0.0, 0.0, 31.069]], "sites_fractional": [["Si", 0.0296, 0.024, 0.436], ["Si", 0.232, 0.2294, 0.437], ["Si", 0.9742, 0.4817, 0.4452], ["Si", 0.2814, 0.7736, 0.4415], ["Si", 0.4809, 0.988, 0.4349], ["Si", 0.7716, 0.2561, 0.4353], ["Si", 0.5245, 0.5125, 0.4407], ["Si", 0.731, 0.7191, 0.4393], ["Si", 0.1234, 0.3807, 0.3987], ["Si", 0.3692, 0.1236, 0.3919], ["Si", 0.1299, 0.8688, 0.3965], ["Si", 0.379, 0.6226, 0.3978], ["Si", 0.6265, 0.3726, 0.3957], ["Si", 0.8825, 0.1203, 0.3931], ["Si", 0.6278, 0.8717, 0.3966], ["Si", 0.8741, 0.6166, 0.3958], ["Si", 0.0035, 0.2569, 0.3509], ["Si", 0.2476, 0.9953, 0.3502], ["Si", 0.9999, 0.7502, 0.3516], ["Si", 0.2497, 0.5044, 0.3534], ["Si", 0.4985, 0.2482, 0.35], ["Si", 0.7498, 0.9966, 0.3517], ["Si", 0.5017, 0.7484, 0.3506], ["Si", 0.7503, 0.4963, 0.3508], ["Si", 0.125, 0.125, 0.3064], ["Si", 0.375, 0.375, 0.3064], ["Si", 0.125, 0.625, 0.3064], ["Si", 0.375, 0.875, 0.3064], ["Si", 0.625, 0.125, 0.3064], ["Si", 0.875, 0.375, 0.3064], ["Si", 0.625, 0.625, 0.3064], ["Si", 0.875, 0.875, 0.3064], ["Si", 0.0, 0.0, 0.2626], ["Si", 0.25, 0.25, 0.2626], ["Si", 0.0, 0.5, 0.2626], ["Si", 0.25, 0.75, 0.2626], ["Si", 0.5, 0.0, 0.2626], ["Si", 0.75, 0.25, 0.2626], ["Si", 0.5, 0.5, 0.2626], ["Si", 0.75, 0.75, 0.2626], ["Si", 0.125, 0.375, 0.2189], ["Si", 0.375, 0.125, 0.2189], ["Si", 0.125, 0.875, 0.2189], ["Si", 0.375, 0.625, 0.2189], ["Si", 0.625, 0.375, 0.2189], ["Si", 0.875, 0.125, 0.2189], ["Si", 0.625, 0.875, 0.2189], ["Si", 0.875, 0.625, 0.2189], ["Si", 0.0, 0.25, 0.1751], ["Si", 0.25, 0.0, 0.1751], ["Si", 0.0, 0.75, 0.1751], ["Si", 0.25, 0.5, 0.1751], ["Si", 0.5, 0.25, 0.1751], ["Si", 0.75, 0.0, 0.1751], ["Si", 0.5, 0.75, 0.1751], ["Si", 0.75, 0.5, 0.1751], ["Si", 0.125, 0.125, 0.1313], ["Si", 0.375, 0.375, 0.1313], ["Si", 0.125, 0.625, 0.1313], ["Si", 0.375, 0.875, 0.1313], ["Si", 0.625, 0.125, 0.1313], ["Si", 0.875, 0.375, 0.1313], ["Si", 0.625, 0.625, 0.1313], ["Si", 0.875, 0.875, 0.1313], ["Si", 0.0017, 0.9975, 0.0872], ["Si", 0.2425, 0.2559, 0.0878], ["Si", 0.9974, 0.5012, 0.0862], ["Si", 0.2473, 0.7555, 0.0852], ["Si", 0.502, 0.0013, 0.0861], ["Si", 0.7507, 0.2444, 0.0881], ["Si", 0.5027, 0.5035, 0.0881], ["Si", 0.7427, 0.7572, 0.0868], ["Si", 0.1222, 0.3828, 0.0403], ["Si", 0.3681, 0.1286, 0.0465], ["Si", 0.1269, 0.8828, 0.0371], ["Si", 0.3813, 0.633, 0.0448], ["Si", 0.6239, 0.3683, 0.0463], ["Si", 0.8752, 0.1195, 0.044], ["Si", 0.6266, 0.8797, 0.038], ["Si", 0.8806, 0.644, 0.0439], ["Si", 0.9764, 0.2639, 0.0029], ["Si", 0.2766, 0.0012, 0.9956], ["Si", 0.9867, 0.7679, 0.9946], ["Si", 0.2852, 0.4904, 0.0021], ["Si", 0.4765, 0.2713, 0.0067], ["Si", 0.7805, 0.9795, 0.9946], ["Si", 0.4719, 0.7758, 0.998], ["Si", 0.7511, 0.4441, 0.9919], ["O", 0.6524, 0.6192, 0.8479], ["O", 0.0331, 0.7649, 0.5435], ["O", 0.2899, 0.3698, 0.8137], ["O", 0.1981, 0.6656, 0.6061], ["Hf", 0.3332, 0.0782, 0.5851], ["O", 0.3105, 0.6214, 0.78], ["Al", 0.5025, 0.4498, 0.6949], ["O", 0.9841, 0.3025, 0.5594], ["O", 0.7079, 0.2395, 0.6561], ["O", 0.4882, 0.721, 0.9486], ["Hf", 0.6037, 0.3417, 0.6075], ["O", 0.0102, 0.713, 0.7565], ["O", 0.2351, 0.4269, 0.6378], ["O", 0.4787, 0.4498, 0.4849], ["O", 0.4515, 0.5833, 0.6682], ["O", 0.759, 0.3596, 0.85], ["O", 0.3809, 0.8836, 0.4506], ["O", 0.542, 0.4376, 0.7979], ["O", 0.8554, 0.23, 0.7886], ["Al", 0.2601, 0.4264, 0.8672], ["O", 0.3771, 0.9433, 0.6369], ["O", 0.7513, 0.827, 0.8765], ["O", 0.13, 0.1254, 0.451], ["O", 0.2504, 0.243, 0.5693], ["O", 0.2618, 0.0748, 0.9484], ["O", 0.3948, 0.5305, 0.8708], ["O", 0.4863, 0.2469, 0.8631], ["O", 0.0409, 0.1972, 0.9624], ["Hf", 0.8278, 0.7298, 0.8317], ["O", 0.361, 0.082, 0.8055], ["Hf", 0.8827, 0.8728, 0.5229], ["O", 0.171, 0.581, 0.7141], ["Al", 0.0449, 0.6504, 0.8959], ["O", 0.8189, 0.562, 0.7865], ["O", 0.1665, 0.315, 0.7183], ["Hf", 0.3657, 0.5646, 0.6118], ["O", 0.2518, 0.4821, 0.5519], ["O", 0.6248, 0.6213, 0.4537], ["O", 0.6176, 0.2103, 0.7782], ["O", 0.7765, 0.0953, 0.8503], ["O", 0.4732, 0.3249, 0.6566], ["Hf", 0.2192, 0.7723, 0.5508], ["O", 0.8293, 0.8747, 0.787], ["O", 0.5972, 0.8184, 0.6422], ["O", 0.048, 0.4383, 0.7744], ["O", 0.9964, 0.2389, 0.8719], ["O", 0.2314, 0.1221, 0.6415], ["Hf", 0.9234, 0.6, 0.5517], ["O", 0.6939, 0.4736, 0.635], ["Hf", 0.7372, 0.5041, 0.8873], ["Hf", 0.3789, 0.357, 0.5289], ["Hf", 0.7856, 0.8022, 0.6365], ["O", 0.4049, 0.7279, 0.5807], ["O", 0.2939, 0.2808, 0.4799], ["Al", 0.9484, 0.5547, 0.7525], ["O", 0.4263, 0.7749, 0.8442], ["O", 0.5349, 0.0501, 0.4784], ["Hf", 0.4459, 0.9003, 0.7982], ["O", 0.685, 0.4621, 0.9449], ["Hf", 0.7231, 0.3864, 0.7793], ["O", 0.7897, 0.5788, 0.0077], ["Hf", 0.8276, 0.1186, 0.6702], ["Hf", 0.6179, 0.098, 0.5314], ["Hf", 0.2583, 0.9729, 0.6864], ["Hf", 0.6736, 0.9843, 0.8892], ["Hf", 0.7221, 0.0525, 0.7844], ["O", 0.7314, 0.0245, 0.9479], ["O", 0.7551, 0.7898, 0.7035], ["Al", 0.4782, 0.8562, 0.6049], ["O", 0.2458, 0.7302, 0.4906], ["Hf", 0.2062, 0.7531, 0.7439], ["O", 0.4796, 0.4551, 0.5788], ["Hf", 0.0865, 0.6366, 0.658], ["Hf", 0.5716, 0.8126, 0.7126], ["Hf", 0.3464, 0.67, 0.9114], ["Hf", 0.1188, 0.163, 0.907], ["Hf", 0.2338, 0.4555, 0.7579], ["O", 0.5221, 0.2129, 0.9614], ["O", 0.389, 0.3837, 0.7295], ["O", 0.8025, 0.7554, 0.4847], ["O", 0.3688, 0.8618, 0.7328], ["O", 0.9969, 0.5308, 0.4952], ["O", 0.7861, 0.4841, 0.5434], ["O", 0.968, 0.9741, 0.4802], ["O", 0.3334, 0.1154, 0.7164], ["O", 0.5972, 0.967, 0.8232], ["O", 0.0052, 0.7688, 0.8525], ["O", 0.0944, 0.1425, 0.7805], ["Al", 0.1987, 0.0483, 0.806], ["O", 0.2574, 0.2815, 0.8962], ["O", 0.4767, 0.2142, 0.5599], ["O", 0.0229, 0.6957, 0.9509], ["O", 0.0051, 0.531, 0.6037], ["O", 0.7574, 0.9882, 0.5415], ["O", 0.5919, 0.9671, 0.742], ["O", 0.5029, 0.9848, 0.5702], ["O", 0.7117, 0.2416, 0.5662], ["O", 0.8384, 0.0405, 0.728], ["O", 0.9425, 0.2567, 0.6836], ["O", 0.9559, 0.7643, 0.6648], ["Hf", 0.1369, 0.3793, 0.5845], ["O", 0.4958, 0.0089, 0.901], ["Hf", 0.9241, 0.8591, 0.7292], ["O", 0.834, 0.9735, 0.6327], ["Hf", 0.8346, 0.3221, 0.5269], ["O", 0.2745, 0.5647, 0.9561], ["O", 0.1452, 0.5329, 0.8782], ["O", 0.2158, 0.8777, 0.8014], ["O", 0.2079, 0.7794, 0.6802], ["O", 0.9342, 0.5311, 0.6949], ["Hf", 0.4193, 0.1602, 0.9151], ["Al", 0.8604, 0.2312, 0.846], ["Al", 0.1424, 0.8565, 0.8538], ["O", 0.2051, 0.7739, 0.8952], ["O", 0.8899, 0.5926, 0.881], ["O", 0.8786, 0.3599, 0.4577], ["O", 0.3687, 0.8856, 0.9881], ["O", 0.2406, 0.9494, 0.5579], ["O", 0.7276, 0.2078, 0.4841], ["O", 0.0942, 0.9306, 0.7244], ["Hf", 0.4821, 0.6088, 0.8167], ["O", 0.8165, 0.7423, 0.5771], ["O", 0.379, 0.3763, 0.9901], ["Hf", 0.0045, 0.269, 0.7488], ["O", 0.5477, 0.7318, 0.7696], ["Hf", 0.3023, 0.2617, 0.6802], ["O", 0.8702, 0.3566, 0.9829], ["Hf", 0.8066, 0.4054, 0.6823], ["Hf", 0.4507, 0.2593, 0.8043], ["O", 0.886, 0.8778, 0.983], ["O", 0.6494, 0.4437, 0.7192], ["O", 0.1474, 0.0187, 0.8618]]}, "structure_after_r2scan": {"lattice_angstrom": [[10.88, 0.0, 0.0], [0.0, 10.88, 0.0], [0.0, 0.0, 31.069]], "sites_fractional": [["Si", 0.0258, 0.0211, 0.4368], ["Si", 0.2315, 0.225, 0.4364], ["Si", 0.9727, 0.4779, 0.4447], ["Si", 0.2803, 0.771, 0.4413], ["Si", 0.4808, 0.9824, 0.4352], ["Si", 0.768, 0.2574, 0.4359], ["Si", 0.5241, 0.5139, 0.4407], ["Si", 0.7303, 0.7188, 0.4385], ["Si", 0.1225, 0.3775, 0.3989], ["Si", 0.3729, 0.1222, 0.3923], ["Si", 0.129, 0.8692, 0.3971], ["Si", 0.3784, 0.6217, 0.3978], ["Si", 0.6254, 0.3721, 0.3955], ["Si", 0.8796, 0.1211, 0.3933], ["Si", 0.6285, 0.8712, 0.3963], ["Si", 0.874, 0.6161, 0.3959], ["Si", 0.0014, 0.254, 0.3508], ["Si", 0.2473, 0.9959, 0.3498], ["Si", 0.9998, 0.7473, 0.3524], ["Si", 0.249, 0.5007, 0.3528], ["Si", 0.4996, 0.2493, 0.3505], ["Si", 0.7494, 0.9975, 0.3509], ["Si", 0.5001, 0.7481, 0.3514], ["Si", 0.7492, 0.4965, 0.3501], ["Si", 0.125, 0.125, 0.3064], ["Si", 0.375, 0.375, 0.3064], ["Si", 0.125, 0.625, 0.3064], ["Si", 0.375, 0.875, 0.3064], ["Si", 0.625, 0.125, 0.3064], ["Si", 0.875, 0.375, 0.3064], ["Si", 0.625, 0.625, 0.3064], ["Si", 0.875, 0.875, 0.3064], ["Si", 0.0, 0.0, 0.2626], ["Si", 0.25, 0.25, 0.2626], ["Si", 0.0, 0.5, 0.2626], ["Si", 0.25, 0.75, 0.2626], ["Si", 0.5, 0.0, 0.2626], ["Si", 0.75, 0.25, 0.2626], ["Si", 0.5, 0.5, 0.2626], ["Si", 0.75, 0.75, 0.2626], ["Si", 0.125, 0.375, 0.2189], ["Si", 0.375, 0.125, 0.2189], ["Si", 0.125, 0.875, 0.2189], ["Si", 0.375, 0.625, 0.2189], ["Si", 0.625, 0.375, 0.2189], ["Si", 0.875, 0.125, 0.2189], ["Si", 0.625, 0.875, 0.2189], ["Si", 0.875, 0.625, 0.2189], ["Si", 0.0, 0.25, 0.1751], ["Si", 0.25, 0.0, 0.1751], ["Si", 0.0, 0.75, 0.1751], ["Si", 0.25, 0.5, 0.1751], ["Si", 0.5, 0.25, 0.1751], ["Si", 0.75, 0.0, 0.1751], ["Si", 0.5, 0.75, 0.1751], ["Si", 0.75, 0.5, 0.1751], ["Si", 0.125, 0.125, 0.1313], ["Si", 0.375, 0.375, 0.1313], ["Si", 0.125, 0.625, 0.1313], ["Si", 0.375, 0.875, 0.1313], ["Si", 0.625, 0.125, 0.1313], ["Si", 0.875, 0.375, 0.1313], ["Si", 0.625, 0.625, 0.1313], ["Si", 0.875, 0.875, 0.1313], ["Si", 0.0021, 0.9986, 0.0853], ["Si", 0.2428, 0.2548, 0.087], ["Si", 0.998, 0.5037, 0.086], ["Si", 0.2457, 0.7558, 0.0856], ["Si", 0.5029, 0.9987, 0.0859], ["Si", 0.7495, 0.2454, 0.0882], ["Si", 0.5027, 0.5032, 0.0876], ["Si", 0.7464, 0.7537, 0.0865], ["Si", 0.1226, 0.383, 0.0401], ["Si", 0.3708, 0.1274, 0.0463], ["Si", 0.1276, 0.8828, 0.0361], ["Si", 0.3791, 0.6322, 0.045], ["Si", 0.6252, 0.3702, 0.0454], ["Si", 0.8693, 0.1202, 0.0432], ["Si", 0.626, 0.875, 0.0376], ["Si", 0.8811, 0.6413, 0.0427], ["Si", 0.9747, 0.2644, 0.0025], ["Si", 0.2761, 0.9991, 0.9959], ["Si", 0.9854, 0.769, 0.9937], ["Si", 0.2807, 0.4912, 0.0007], ["Si", 0.4742, 0.2725, 0.006], ["Si", 0.776, 0.977, 0.9942], ["Si", 0.4699, 0.7743, 0.9962], ["Si", 0.7492, 0.4447, 0.9908], ["O", 0.6465, 0.6162, 0.8481], ["O", 0.0299, 0.7649, 0.5431], ["O", 0.2825, 0.365, 0.8133], ["O", 0.1944, 0.6654, 0.6057], ["Hf", 0.3305, 0.0802, 0.5852], ["O", 0.3043, 0.6183, 0.779], ["Al", 0.4989, 0.4448, 0.6944], ["O", 0.9869, 0.2992, 0.557], ["O", 0.6992, 0.236, 0.6574], ["O", 0.4824, 0.7154, 0.9475], ["Hf", 0.5986, 0.3366, 0.6073], ["O", 0.0042, 0.7074, 0.7564], ["O", 0.2301, 0.4268, 0.6377], ["O", 0.4784, 0.4504, 0.4851], ["O", 0.4479, 0.5797, 0.6681], ["O", 0.7547, 0.3582, 0.8484], ["O", 0.3804, 0.88, 0.4509], ["O", 0.5355, 0.4342, 0.7968], ["O", 0.8484, 0.2288, 0.7887], ["Al", 0.2541, 0.4248, 0.8671], ["O", 0.372, 0.9418, 0.6368], ["O", 0.7472, 0.8228, 0.8762], ["O", 0.1269, 0.1245, 0.4511], ["O", 0.2484, 0.2434, 0.568], ["O", 0.2611, 0.0728, 0.9481], ["O", 0.389, 0.5269, 0.8699], ["O", 0.4816, 0.2461, 0.8624], ["O", 0.0358, 0.1883, 0.963], ["Hf", 0.8276, 0.7272, 0.8323], ["O", 0.3542, 0.0787, 0.8052], ["Hf", 0.8784, 0.872, 0.523], ["O", 0.1628, 0.5782, 0.714], ["Al", 0.0418, 0.6495, 0.8963], ["O", 0.8129, 0.5609, 0.7867], ["O", 0.1593, 0.3148, 0.7173], ["Hf", 0.361, 0.5663, 0.6117], ["O", 0.2498, 0.4829, 0.55], ["O", 0.6252, 0.6203, 0.4536], ["O", 0.613, 0.2099, 0.7772], ["O", 0.7673, 0.0901, 0.8496], ["O", 0.4679, 0.3206, 0.6558], ["Hf", 0.217, 0.772, 0.5503], ["O", 0.8269, 0.8719, 0.7876], ["O", 0.5936, 0.8175, 0.642], ["O", 0.0416, 0.4353, 0.7745], ["O", 0.9851, 0.2372, 0.8738], ["O", 0.2273, 0.1226, 0.6413], ["Hf", 0.9214, 0.5981, 0.55], ["O", 0.6954, 0.4675, 0.6329], ["Hf", 0.7323, 0.5009, 0.8863], ["Hf", 0.3779, 0.3582, 0.5278], ["Hf", 0.7844, 0.8022, 0.6353], ["O", 0.4024, 0.731, 0.5803], ["O", 0.2945, 0.2751, 0.4799], ["Al", 0.942, 0.5505, 0.7515], ["O", 0.4179, 0.7691, 0.8442], ["O", 0.5336, 0.0461, 0.4785], ["Hf", 0.4358, 0.8985, 0.7982], ["O", 0.681, 0.4587, 0.9444], ["Hf", 0.7182, 0.3849, 0.779], ["O", 0.7923, 0.5811, 0.0046], ["Hf", 0.8225, 0.1159, 0.6691], ["Hf", 0.6145, 0.0947, 0.5318], ["Hf", 0.2545, 0.9714, 0.6861], ["Hf", 0.667, 0.9777, 0.8885], ["Hf", 0.7148, 0.0494, 0.7837], ["O", 0.7269, 0.0213, 0.9471], ["O", 0.7476, 0.7877, 0.7036], ["Al", 0.4769, 0.857, 0.6048], ["O", 0.2426, 0.7266, 0.4898], ["Hf", 0.1987, 0.7489, 0.7439], ["O", 0.4756, 0.4538, 0.5795], ["Hf", 0.0819, 0.6347, 0.6574], ["Hf", 0.5648, 0.8109, 0.7122], ["Hf", 0.3408, 0.6675, 0.9099], ["Hf", 0.1128, 0.1629, 0.9075], ["Hf", 0.2287, 0.4545, 0.7576], ["O", 0.519, 0.2111, 0.9605], ["O", 0.3832, 0.3821, 0.7291], ["O", 0.7999, 0.7587, 0.4837], ["O", 0.3597, 0.8622, 0.733], ["O", 0.9961, 0.5309, 0.4935], ["O", 0.7844, 0.4814, 0.5417], ["O", 0.9651, 0.9738, 0.4817], ["O", 0.3284, 0.1149, 0.7156], ["O", 0.5908, 0.9641, 0.8223], ["O", 0.0044, 0.7666, 0.8525], ["O", 0.0893, 0.1415, 0.7802], ["Al", 0.1924, 0.0486, 0.8061], ["O", 0.2504, 0.2798, 0.8966], ["O", 0.4766, 0.2143, 0.5587], ["O", 0.0159, 0.6952, 0.9501], ["O", 0.0033, 0.528, 0.6016], ["O", 0.7527, 0.9843, 0.5426], ["O", 0.5857, 0.9642, 0.7411], ["O", 0.5016, 0.9855, 0.5711], ["O", 0.713, 0.2377, 0.5673], ["O", 0.8305, 0.0372, 0.7261], ["O", 0.9352, 0.2533, 0.683], ["O", 0.9507, 0.7647, 0.6641], ["Hf", 0.1344, 0.3811, 0.5833], ["O", 0.4898, 0.006, 0.9004], ["Hf", 0.9169, 0.8558, 0.7295], ["O", 0.8323, 0.9728, 0.6315], ["Hf", 0.8333, 0.3183, 0.527], ["O", 0.2655, 0.5645, 0.9552], ["O", 0.1441, 0.5347, 0.8781], ["O", 0.2103, 0.8774, 0.8023], ["O", 0.2, 0.7763, 0.6795], ["O", 0.9302, 0.5305, 0.6934], ["Hf", 0.4132, 0.1591, 0.9143], ["Al", 0.8513, 0.2271, 0.8462], ["Al", 0.1391, 0.8568, 0.8551], ["O", 0.2002, 0.7748, 0.8973], ["O", 0.8848, 0.59, 0.881], ["O", 0.8726, 0.36, 0.4577], ["O", 0.3713, 0.8859, 0.9862], ["O", 0.2369, 0.9499, 0.5576], ["O", 0.7251, 0.2077, 0.4843], ["O", 0.0897, 0.9286, 0.7236], ["Hf", 0.4791, 0.6072, 0.8162], ["O", 0.8163, 0.7373, 0.5767], ["O", 0.3748, 0.3768, 0.9898], ["Hf", 0.9986, 0.2672, 0.7482], ["O", 0.5367, 0.7299, 0.769], ["Hf", 0.2971, 0.262, 0.68], ["O", 0.8706, 0.3589, 0.9825], ["Hf", 0.8014, 0.4031, 0.6814], ["Hf", 0.4455, 0.2592, 0.8032], ["O", 0.8841, 0.8774, 0.9826], ["O", 0.6465, 0.4404, 0.718], ["O", 0.1404, 0.0209, 0.8618]]}, "definitions": "The barrier for holes is the channel's valence edge less the insulator's, and that for electrons is the insulator's conduction edge less the channel's. By our own rule, the glass's valence edge passes over one filled level for every 20 anions, which in oxides usually puts it 0.2 to 0.7 eV under the highest, and with nitrogen can put it further. Its conduction edge passes over up to as many empty levels that are spread over fewer than ten atoms.", "run_times": ["r²SCAN and HSE06 on the channel's crystal in our DFT code (8 atoms): 26 s on 16 vCPUs (Intel Xeon).", "melt, quench and vibrations of the glass with PET-MAD, 6 runs (116 atoms): 1,861 to 2,797 s each on 4 vCPUs (AMD EPYC).", "r²SCAN relaxation of the glass in our DFT code, 6 runs (116 atoms): 190 to 754 s each on 16 vCPUs (AMD EPYC, Intel Xeon).", "levels of the glass in our DFT code, once with HSE06 and twice with dielectric-dependent PBE0, 6 runs (116 atoms): 586 to 992 s each on 16 vCPUs (AMD EPYC, Intel Xeon).", "melt and quench of the insulator on the channel with PET-MAD, 4 runs (220 atoms): 647 to 1,060 s each on 16 vCPUs (AMD EPYC, Intel Xeon).", "r²SCAN dynamics of the stack in our DFT code, 156 runs (220 atoms): 534 to 2,796 s each on 16 vCPUs (AMD EPYC, Intel Xeon).", "r²SCAN relaxation of the stack in our DFT code, 8 runs (220 atoms): 134 to 269 s each on 16 vCPUs (AMD EPYC)."]}